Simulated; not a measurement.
{"step": "(MeCp)* → cyclo[C(CH2)CHCHCHCH]* + H*", "abbreviations": {"MeCp": "methylcyclopentadienyl, C6H7"}, "face": "Ir(111)", "about": "Part of a network of reactions for the thermal atomic layer deposition of Ir on itself. The slab was cut from the crystal at rev-vdW-DF2's lattice (a = 3.859 Å), and is 11.1 Å thick, with its lowest 67% of atoms held. In rev-vdW-DF2's tests of this slab with Cl, CO and an adatom, a finer k-mesh than the energies' moved an energy of adsorption by up to 0.02 eV (1.0%), a wider cell (where the site was the same) by 0.05 eV (2.3%), and more held layers by 0.06 eV (2.9%), where the percentages are of those energies' mean size.", "method": "Plane-wave PAW DFT in our DFT code. rev-vdW-DF2 made the structures and vibrations, from starts that learned potentials proposed, and r²SCAN+rVV10, optB88-vdW and RPBE are single points on those structures. optB88-vdW is close kin to rev-vdW-DF2, so their agreement shows little, and RPBE has no dispersion, so it binds large fragments too weakly. A star marks what is adsorbed. Each fragment is alone in its cell on a clean face, where a film that grows is crowded and rough. Energies are electronic, with no zero-point energy unless they say so. The slab is Ir96, with its lowest 64 atoms held, in a cell of 1.03 nm² by 27.5 Å, with a dipole correction. Its k-mesh is 2×2 shifted for structures and 3×3 shifted for energies, which are extrapolated from a Gaussian smearing of 0.2 eV. Each energy had a search for lower electronic states. rev-vdW-DF2's also tested for a magnet, and the other methods have spin only where it found one. Wavenumbers are with the slab held still, so by the reduced mass the stretch of a bond to one of its atoms is too low, by up to about half where that atom is much the lighter. Reactants and products are each at their lowest found, and apart, from runs that aren't among those timed here. Atoms count as bonded within 1.22 times the sum of their covalent radii plus 0.1 Å, and hollows of different stacking aren't told apart.", "search": "The learned potential PET-MAD began 18 scans and 40 guesses with the bonds half made, and refined the lowest, which it also tried at 24 other places. Another learned potential climbed from 32 copies of the lowest tops. DFT tried 2 of the lowest paths, and a lower one may exist. Moves between sites and conformers are taken to be faster than the step. One calculator jumped between all these structures, which is the likely cause of any warning on its trajectory's energy.", "known_errors": ["Against 15 barriers of small molecules on Ru, Rh, Ir and NiAl, derived from measurements (three are those of functionals that match molecular beams, one of them RPBE), the mean absolute error was 0.41 eV (46% of the mean size) in rev-vdW-DF2, 0.50 (55%) in r²SCAN+rVV10, 0.35 (39%) in optB88-vdW and 0.16 (18%) in RPBE. On average rev-vdW-DF2 put the 7 from the gas 0.56 eV (77%) too low, the 5 splittings on the surface 0.29 eV (31%) too low and the 3 recombinations 0.28 eV (22%) too high. In rev-vdW-DF2, 29 differences between them of over 0.2 eV (0.87 on average) were 58% off, and 86% had the right sign. So rev-vdW-DF2 missed our pass mark (0.2 eV and 25%, with differences under 50% off and 85% right in sign). RPBE met it. Trends between faces are barely tested. No measured case had a halogen, a precursor or a large ligand, or was on Mo or a silicide.", "A random 162 steps were searched again on PET-MAD alone, about three times as hard and from another seed. In rev-vdW-DF2 its top was over 0.1 eV lower (about 14% of a typical barrier) in 24, and that much higher in 11. Only 10 of the lower ones were converged saddles that lead to the products, and those were at most 0.5 eV lower.", "As a test of the program alone, VASP made r²SCAN+rVV10 single points on the same structures for 1099 steps of smaller fragments without spin. Its barriers differed from our DFT code's by a mean 0.004 eV (0.6% of their mean size), and by at most 0.03."], "outcome": "The top is a saddle that was converged on DFT's forces, with a negative curvature along its mode. DFT relaxations from its two sides gave the structures before and after it. Those could stop at 0.05 eV/Å, so either may be a shelf and no true minimum.", "top_above_the_reactants_eV": {"rev-vdW-DF2": 0.51, "r²SCAN+rVV10": 0.43, "optB88-vdW": 0.61, "RPBE": 0.66, "range": "0.23 eV, 42% of their mean size (0.18 eV without RPBE)"}, "reaction_energy_eV": {"rev-vdW-DF2": -0.49, "r²SCAN+rVV10": -0.62, "optB88-vdW": -0.43, "RPBE": -0.32, "range": "0.30 eV, 65% of their mean size (0.19 eV without RPBE)", "signs": "agree"}, "rates": {"about": "By transition-state theory, at kT/h over the highest in free energy of the top and the two sides, with no tunnelling, diffusion or count of equivalent paths. Where two fragments meet, a constant is per site, and is to be multiplied by both coverages. The adsorbate's atoms vibrate harmonically on a rigid slab, with imaginary modes and those under 50 cm⁻¹ raised to that, which understates the entropy of what is loosely bound.", "°C": [200, 300, 400], "forward": {"rev-vdW-DF2_zero_point_change_to_the_top_eV": -0.14, "rev-vdW-DF2_prefactor_over_the_top_at_300_°C_per_s": "1.2e+13", "log10_rate_constant_per_s": {"rev-vdW-DF2": [9.1, 9.9, 10.4], "r²SCAN+rVV10": [9.9, 10.5, 11.0], "optB88-vdW": [8.0, 9.0, 9.6], "RPBE": [7.5, 8.5, 9.3], "range": [2.4, 2.0, 1.7], "range_without_RPBE": [1.9, 1.5, 1.4]}}, "backward": {"rev-vdW-DF2_zero_point_change_to_the_top_eV": -0.03, "rev-vdW-DF2_prefactor_over_the_top_at_300_°C_per_s": "1.5e+13", "log10_rate_constant_per_s": {"rev-vdW-DF2": [2.8, 4.6, 5.9], "r²SCAN+rVV10": [2.2, 4.1, 5.5], "optB88-vdW": [2.3, 4.2, 5.6], "RPBE": [3.0, 4.8, 6.1], "range": [0.8, 0.7, 0.6], "range_without_RPBE": [0.6, 0.5, 0.4]}}}, "in_rev-vdW-DF2": {"apart": {"(MeCp)*": "C to 1 Ir (×5)", "cyclo[C(CH2)CHCHCHCH]*": "C to 1 Ir (×5)", "H*": "H to 1 Ir"}, "along_the_path": {"before": {"eV_against_the_top_on_the_structures_mesh": -0.5, "parting_C1–H2_Å": 1.1, "bonded": "C to 1 Ir (×5)"}, "top": {"eV_against_the_top_on_the_structures_mesh": 0.0, "parting_C1–H2_Å": 1.38, "bonded": "C to 1 Ir (×5); H to 1 Ir"}, "after": {"eV_against_the_top_on_the_structures_mesh": -0.75, "parting_C1–H2_Å": 2.48, "bonded": "C to 1 Ir (×5); H to 3 Ir"}}, "at_the_top": {"bonds_to_the_slab_Å": {"C1–Ir(s)": [2.34], "H2–Ir(s)": [1.67], "C6–Ir(s)": [2.14], "C8–Ir(s)": [2.22], "C10–Ir(s)": [2.22], "C12–Ir(s)": [2.13]}, "own_bonds_Å": {"C1–H2": 1.38, "C1–C5": 1.47, "C5–C6": 1.46, "C6–C8": 1.49, "C8–C10": 1.44, "C5–C12": 1.46, "C10–C12": 1.49}, "bader_charge_e": -0.03, "bader_charges_e": {"C1": -0.08, "C5": -0.04, "C6": -0.09, "C8": -0.08, "C10": -0.08, "C12": -0.09}, "work_function_eV": {"clean": 5.75, "with_it": 4.3}, "d_band_centre_of_the_bonded_atoms_when_clean_eV": -2.13, "largest_move_of_a_slab_atom_Å": 0.21, "wavenumbers_cm-1": "611i 83 141 145 194 315 321 368 412 556 596 608 700 748 804 810 842 858 890 899 946 947 1037 1084 1138 1149 1213 1262 1307 1315 1366 1409 1922 2952 3046 3051 3059 3089 3099", "structure_Å": "C1 0.00 0.00 2.44; H2 0.32 -1.09 1.65; H3 0.85 -0.29 3.08; H4 -0.95 -0.34 2.86; C5 0.02 1.44 2.16; C6 -1.16 2.30 2.13; H7 -2.07 2.00 2.65; C8 -0.68 3.71 2.22; H9 -1.28 4.49 2.68; C10 0.76 3.70 2.22; H11 1.38 4.47 2.67; C12 1.22 2.28 2.13; H13 2.12 1.96 2.66; Ir(s) 0.05 -0.43 0.14; Ir(s) -1.38 1.97 0.03; Ir(s) 0.05 4.32 0.21; Ir(s) 1.48 1.96 0.03"}}, "run_times": ["a search for a fragment's poses with the learned potential PET-MAD (109 atoms): 291 s on 16 vCPUs (AMD EPYC).", "a search for a step's saddles with the learned potential PET-MAD (109 atoms): 914 s on 16 vCPUs (AMD EPYC).", "rev-vdW-DF2 search for a saddle and its ends in our DFT code, with the learned potential PET-MAD choosing the steps (109 atoms): 789 s on 16 vCPUs (AMD EPYC).", "rev-vdW-DF2 relaxation of a slab in our DFT code (96 atoms): 58 s on 16 vCPUs (AMD EPYC).", "rev-vdW-DF2 single point on a slab in our DFT code, with a search for lower electronic states, 3 runs (96 to 109 atoms): 30 to 457 s each on 16 vCPUs (AMD EPYC).", "r²SCAN+rVV10 single point on a slab in our DFT code, with a search for lower electronic states, 2 runs (96 to 109 atoms): 206 to 210 s each on 16 vCPUs (AMD EPYC).", "optB88-vdW single point on a slab in our DFT code, with a search for lower electronic states, 2 runs (96 to 109 atoms): 52 to 65 s each on 16 vCPUs (AMD EPYC).", "RPBE single point on a slab in our DFT code, with a search for lower electronic states, 2 runs (96 to 109 atoms): 39 to 58 s each on 16 vCPUs (AMD EPYC).", "searches for saddles and their ends with a learned potential, and not DFT (109 atoms): 21 s on one shared H100.", "rev-vdW-DF2 force constants of an adsorbate by finite differences in our DFT code, 3 runs (109 atoms): 562 to 772 s each on 16 vCPUs (AMD EPYC)."]}